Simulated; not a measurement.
{"material": "amorphous HfO₂", "defect": "interstitial Ru", "method": "These results are calculated by density functional theory, in the hybrid HSE06 unless a key names another functional. The film is modelled by 6 periodic cells, with no surface, which were chosen from 12 for a low energy and a wide gap. First the learned potential PET-MAD-S 1.6 quenched them from the melt at about 70 K/ps, with springs to keep hot anions from pairing. r²SCAN then aged each by keeping whichever of over 100 local disturbances lowered it, and r²SCAN+rVV10 relaxed it to zero stress. Plain r²SCAN then relaxed its atoms once more. Each site is a random hollow of a cell. The film only relaxes about the defect, and isn't melted or annealed with it, so an impurity that was there during growth may be bonded otherwise. The search can move the defect by a bond or more, and to another place at each charge. Our plane-wave PAW DFT code relaxed each charge at fixed volume and spin, first in r²SCAN (500 eV) from distorted starts and from the neighbouring charges' structures, and then in HSE06 (450 eV) from the best of those, at Γ. Spin–orbit coupling and zero-point motion are left out. Charged cells have Kumagai and Oba's correction, and vertical levels that of Gake et al., both in our own code, with the film's dielectric constants from perturbation theory in r²SCAN, at Γ in one to three of its cells.", "known_error": "In our tests, mostly on vacancies, H and main-group guests in oxides and nitrides, a site's thermodynamic level in HSE06 moved by 0.05 eV in VASP at the same structures (root mean square), by 0.2 in a cell four times as large, and by 0.2 with 60% more starts, which moved a mean of six sites by 0.1. Most hardly moved, and a few by 1 eV or more. Those starts moved HSE06's vertical levels by 0.4 eV, and formation energies in both HSE06 and r²SCAN by 0.2, apart from two sites in Si₃N₄. Where we compared them, HSE06's gaps of such cells lay from about 1.5 eV under measured ones (SiO₂ and AlN) to about 1 over (Nb₂O₅), so whether a level near an edge is in a real film's gap isn't settled.", "check_against_measurements": "In HSE06, eleven vertical levels in amorphous oxides were 0.9 eV from measured absorption, photoemission and detrapping energies (root mean square), which misses our bar of 0.6, though an absorption also has the attraction that these leave out. The error in a change was 1.2 eV, against 2.1 for predicting none. HSE06's thermodynamic levels in two silicate glasses failed against redox potentials in melts: under 80% of pairs were in order, and changes were worse than predicting none. A melt compensates each charge and these cells don't, and the errors follow the defect's charge, by about 1 eV for each unit.", "definitions": "A level is the Fermi level at which two relaxed charges are equal in energy, whatever barrier lies between them. A vertical level keeps the atoms of its first charge, and has no attraction between electron and hole. Each method's edges are its own highest filled and lowest empty levels of the same cell with nothing added. They can be tail states, and they and the film's own traps can lie on the miscoordinated atoms that a fast quench leaves. U is the level at which a charge gains an electron less that at which it loses one. It is given only at sites where every carrier is on or beside the defect, and the spin on the Ru changes in both steps with no bond between anions made or broken, so its mean needn't be the difference of the mean levels. A carrier counts as spread if under about half of it lies in a sphere of 15 atoms' volume. So small a cell can't hold a shallow, hydrogen-like state. A state with no unpaired electron is spin-restricted. Each method has its own state of each charge, which is the lowest that it found, except that one with a spread carrier has to be 0.7 eV lower to count, and one with a carrier trapped elsewhere 0.5 eV. Charges that weren't tried can be lower, as the film itself can trap further carriers. A bond is any contact within 0.45 Å of the covalent radii's sum that no third atom bridges at over 80°. Formation energies have the Fermi level at the method's own valence edge, and exchange atoms with hcp Ru. They leave out what the glass itself gained, where undoing the defect shows a gain. If the Ru held all the change, its formal valence would be the charge. An atom's spin or share is that in its Voronoi cell.", "charges_tried": ["+4", "+3", "+2", "+1", "0"], "charges_left_out_as_too_large_for_the_cell": ["+6", "+5"], "site": "2 of 6", "place_angstrom": [7.45, 5.83, 0.48], "the_host_cells_atoms_by_number_of_bonds_in_r2scan": {"Hf": {"6": 9, "7": 20, "8": 6, "9": 1}, "O": {"2": 1, "3": 37, "4": 32, "5": 2}}, "structure_before_relaxing_made_from_the_r2scan_host": {"lattice_angstrom": [[10.716, 0.198, -0.135], [0.195, 10.856, 0.181], [-0.131, 0.181, 10.721]], "positions_angstrom": {"Hf1": [1.67, 3.96, 5.41], "Hf2": [6.84, 9.04, 3.73], "Hf3": [1.4, 0.49, 5.13], "Hf4": [10.37, 1.7, 2.47], "Hf5": [6.75, 5.89, 2.44], "Hf6": [5.94, 1.47, 8.75], "Hf7": [9.3, 11.17, 10.78], "Hf8": [10.06, 5.91, 7.61], "Hf9": [9.34, 3.9, 4.69], "Hf10": [2.89, 4.46, 9.14], "Hf11": [5.9, 4.32, 7.35], "Hf12": [5.94, 4.17, 10.67], "Hf13": [2.96, 1.64, 7.52], "Hf14": [10.06, 9.2, 4.92], "Hf15": [5.26, 6.97, 9.06], "Hf16": [3.14, 9.58, 9.57], "Hf17": [7.66, 6.71, 5.67], "Hf18": [6.6, 9.41, 0.5], "Hf19": [2.44, 4.19, 1.81], "Hf20": [4.82, 9.37, 6.46], "Hf21": [9.97, 4.2, 0.06], "Hf22": [1.61, 8.99, 2.24], "Hf23": [10.19, 6.52, 2.88], "Hf24": [7.77, 9.19, 8.01], "Hf25": [6.88, 1.93, 2.2], "Hf26": [0.23, 10.12, 8.13], "Hf27": [4.4, 6.13, 4.87], "Hf28": [4.11, 7.13, 1.28], "Hf29": [2.0, 7.46, 6.84], "Hf30": [1.72, 1.21, 0.14], "Hf31": [8.98, 7.84, 10.76], "Hf32": [9.47, 2.66, 7.6], "Hf33": [4.57, 2.64, 4.63], "Hf34": [1.31, 6.86, 10.36], "Hf35": [4.22, 10.75, 2.73], "Hf36": [7.54, 0.67, 5.51], "O37": [5.91, 6.32, 6.53], "O38": [1.08, 9.46, 6.24], "O39": [8.3, 10.36, 4.19], "O40": [10.89, 7.74, 1.1], "O41": [1.42, 5.94, 8.25], "O42": [3.9, 3.96, 0.49], "O43": [8.36, 4.91, 6.44], "O44": [4.77, 8.72, 10.52], "O45": [1.63, 2.27, 1.87], "O46": [2.92, 12.92, 5.52], "O47": [9.86, 4.17, 8.78], "O48": [5.77, 6.01, 0.48], "O49": [3.08, 4.05, 3.8], "O50": [10.38, 2.18, 0.23], "O51": [2.34, 2.45, 9.4], "O52": [8.77, 2.79, 3.06], "O53": [10.02, 6.48, 9.68], "O54": [5.26, 10.09, 4.49], "O55": [4.22, 5.5, 7.98], "O56": [8.57, 6.46, 1.55], "O57": [6.48, 1.84, 4.32], "O58": [3.57, 8.38, 7.98], "O59": [6.67, 10.97, 7.29], "O60": [7.33, 10.84, 9.79], "O61": [0.13, 5.08, 4.43], "O62": [7.0, 8.8, 5.87], "O63": [0.42, 2.4, 4.34], "O64": [8.83, 2.14, 5.75], "O65": [1.35, 4.74, 10.56], "O66": [10.68, 10.97, 4.02], "O67": [6.36, 8.0, 1.96], "O68": [7.37, 2.75, 7.96], "O69": [8.59, 9.35, 1.06], "O70": [3.64, 8.67, 2.54], "O71": [2.53, 3.62, 7.25], "O72": [4.54, 1.8, 2.78], "O73": [8.55, 0.98, 1.52], "O74": [10.65, 4.05, 6.44], "O75": [2.51, 5.83, 5.66], "O76": [3.22, 0.0, 0.67], "O77": [6.55, 5.36, 8.98], "O78": [4.63, 5.95, 2.85], "O79": [8.79, 7.82, 4.11], "O80": [1.26, 8.44, 8.75], "O81": [4.18, 0.38, 8.78], "O82": [0.54, 10.55, 1.32], "O83": [3.32, 10.74, 6.54], "O84": [2.19, -0.24, 3.37], "O85": [8.21, 5.38, 3.88], "O86": [5.37, 4.34, 5.25], "O87": [2.31, 6.24, 1.68], "O88": [6.34, 3.89, 2.11], "O89": [6.27, 7.04, 4.18], "O90": [4.9, 2.24, 6.76], "O91": [5.87, 8.63, 8.04], "O92": [10.81, 4.87, 1.8], "O93": [6.27, 1.91, 0.17], "O94": [0.72, 1.14, 7.0], "O95": [8.09, 4.01, 0.23], "O96": [6.27, 10.57, 2.16], "O97": [10.72, 7.36, 6.23], "O98": [2.37, 8.43, 0.4], "O99": [3.75, 7.97, 5.53], "O100": [9.25, 10.14, 6.7], "O101": [8.51, 7.34, 7.49], "O102": [0.61, 8.02, 3.7], "O103": [9.55, 9.42, 9.36], "O104": [4.92, 3.32, 8.99], "O105": [7.22, 8.08, 9.89], "O106": [3.35, 6.57, 10.04], "O107": [1.63, 10.9, 9.43], "O108": [9.58, 1.03, 8.72], "Ru109": [7.45, 5.83, 0.48]}}, "gap_in_hse06_ev": 5.43, "gap_in_r2scan_ev": 4.33, "levels": [{"charges": "+4/+3", "above_valence_edge_in_hse06_ev": 0.92, "below_conduction_edge_in_hse06_ev": 4.51, "above_valence_edge_in_r2scan_ev": 0.37}, {"charges": "+3/+2", "above_valence_edge_in_hse06_ev": 1.76, "below_conduction_edge_in_hse06_ev": 3.67, "above_valence_edge_in_r2scan_ev": 1.09}, {"charges": "+2/+1", "above_valence_edge_in_hse06_ev": 3.37, "below_conduction_edge_in_hse06_ev": 2.06, "above_valence_edge_in_r2scan_ev": 2.55}, {"charges": "+1/0", "above_valence_edge_in_hse06_ev": 3.74, "below_conduction_edge_in_hse06_ev": 1.69, "above_valence_edge_in_r2scan_ev": 2.88}], "vertical_levels": [{"from_charge": "+4", "to_charge": "+3", "above_valence_edge_in_hse06_ev": 1.93, "below_conduction_edge_in_hse06_ev": 3.5}, {"from_charge": "+3", "to_charge": "+4", "above_valence_edge_in_hse06_ev": -0.06, "below_conduction_edge_in_hse06_ev": 5.5, "notes_on_hse06": ["Here it lies within the valence band."]}, {"from_charge": "+3", "to_charge": "+2", "above_valence_edge_in_hse06_ev": 2.69, "below_conduction_edge_in_hse06_ev": 2.74}, {"from_charge": "+2", "to_charge": "+3", "above_valence_edge_in_hse06_ev": 0.84, "below_conduction_edge_in_hse06_ev": 4.59}, {"from_charge": "+2", "to_charge": "+1", "above_valence_edge_in_hse06_ev": 5.01, "below_conduction_edge_in_hse06_ev": 0.42}, {"from_charge": "+1", "to_charge": "+2", "above_valence_edge_in_hse06_ev": 1.69, "below_conduction_edge_in_hse06_ev": 3.74}, {"from_charge": "+1", "to_charge": "0", "above_valence_edge_in_hse06_ev": 5.01, "below_conduction_edge_in_hse06_ev": 0.42}, {"from_charge": "0", "to_charge": "+1", "above_valence_edge_in_hse06_ev": 2.55, "below_conduction_edge_in_hse06_ev": 2.88}], "u_by_charge_in_hse06_ev": {"+3": 0.84, "+2": 1.62, "+1": 0.37}, "states_in_hse06": [{"charge": "+4", "unpaired_electrons": 2, "carriers": "on or beside the defect", "lowest_of_the_charges_tried_at_fermi_levels": "below 0.92 eV", "formation_energy_in_r2scan_ev": -2.89, "correction_included_in_hse06_ev": 2.66, "bonds_of_the_added_Ru": "O at 1.87, O at 1.91, O at 2.01, O at 2.02, O at 2.04, O at 2.06 Å", "atoms_with_most_spin": [{"atom": "Ru109", "spin": 1.44}, {"atom": "O95", "spin": 0.25, "from_the_added_atom_angstrom": 1.9, "bonds": "Ru at 1.87, Hf at 2.10, Hf at 2.50 Å"}], "unpaired_electrons_tried_in_either_method": [0, 2, 4], "starts": {"HSE06": 1, "r²SCAN": 18}, "largest_force_ev_per_angstrom": 0.025, "relaxed_positions_of_atoms_that_moved_over_0.15_angstrom": {"Hf8": [10.27, 5.88, 7.39], "Hf11": [5.62, 4.23, 7.28], "Hf12": [5.64, 4.12, 10.74], "Hf15": [5.1, 7.04, 9.07], "Hf21": [10.19, 4.16, 0.15], "Hf31": [9.1, 8.05, 10.96], "Hf32": [9.23, 2.82, 7.63], "O43": [8.47, 4.85, 6.35], "O45": [1.43, 2.35, 1.81], "O47": [9.39, 4.49, 8.81], "O50": [10.28, 2.2, 0.01], "O51": [2.2, 2.47, 9.34], "O53": [10.02, 6.63, 9.7], "O56": [8.59, 6.69, 1.72], "O61": [0.09, 5.08, 4.58], "O68": [7.21, 2.85, 7.93], "O69": [8.52, 9.48, 1.07], "O74": [10.73, 3.98, 6.63], "O77": [6.39, 5.31, 8.96], "O93": [6.41, 1.98, 0.07], "O94": [0.9, 1.05, 7.03], "O95": [8.16, 4.69, 0.13], "O101": [8.44, 7.09, 7.66], "O104": [4.76, 3.27, 8.99], "O105": [7.31, 7.8, 9.89], "O107": [1.5, 10.87, 9.57], "O108": [9.45, 1.1, 8.57], "Ru109": [8.27, 5.81, -1.36]}}, {"charge": "+3", "unpaired_electrons": 1, "carriers": "on or beside the defect", "lowest_of_the_charges_tried_at_fermi_levels": "above 0.92 eV and below 1.76 eV", "formation_energy_in_r2scan_ev": -2.52, "correction_included_in_hse06_ev": 1.73, "bonds_of_the_added_Ru": "O at 1.93, O at 1.98, O at 2.02, O at 2.06, O at 2.09, O at 2.16 Å", "atoms_with_most_spin": [{"atom": "Ru109", "spin": 0.79}], "other_minima": [{"uncorrected_energy_over_this_in_hse06_ev": 0.91, "unpaired_electrons": 3}], "unpaired_electrons_tried_in_either_method": [1, 3, 5], "starts": {"HSE06": 2, "r²SCAN": 16}, "largest_force_ev_per_angstrom": 0.037, "relaxed_positions_of_atoms_that_moved_over_0.15_angstrom": {"Hf8": [10.21, 5.91, 7.47], "Hf11": [5.63, 4.24, 7.28], "Hf12": [5.73, 4.13, 10.72], "Hf21": [10.12, 4.15, 0.18], "Hf31": [9.09, 8.01, 10.92], "Hf32": [9.25, 2.82, 7.63], "O45": [1.48, 2.33, 1.83], "O47": [9.42, 4.43, 8.86], "O53": [10.06, 6.66, 9.64], "O56": [8.6, 6.7, 1.72], "O68": [7.22, 2.84, 7.92], "O74": [10.71, 4.01, 6.62], "O93": [6.43, 1.98, 0.09], "O94": [0.88, 1.07, 7.03], "O95": [8.13, 4.65, 0.18], "O101": [8.44, 7.19, 7.62], "O105": [7.29, 7.88, 9.89], "O107": [1.53, 10.88, 9.54], "O108": [9.48, 1.12, 8.62], "Ru109": [8.31, 5.82, -1.41]}}, {"charge": "+2", "unpaired_electrons": 0, "carriers": "on or beside the defect", "lowest_of_the_charges_tried_at_fermi_levels": "above 1.76 eV and below 3.37 eV", "formation_energy_in_r2scan_ev": -1.43, "correction_included_in_hse06_ev": 0.96, "bonds_of_the_added_Ru": "O at 1.98, O at 2.06, O at 2.08, O at 2.09, O at 2.14, O at 2.19 Å", "unpaired_electrons_tried_in_either_method": [0, 2, 4], "starts": {"HSE06": 1, "r²SCAN": 14}, "largest_force_ev_per_angstrom": 0.019, "relaxed_positions_of_atoms_that_moved_over_0.15_angstrom": {"Hf8": [10.2, 5.94, 7.5], "Hf11": [5.64, 4.25, 7.31], "Hf12": [5.76, 4.13, 10.72], "Hf31": [9.09, 7.97, 10.87], "Hf32": [9.26, 2.83, 7.64], "O47": [9.44, 4.42, 8.87], "O53": [10.12, 6.71, 9.57], "O56": [8.6, 6.67, 1.7], "O68": [7.22, 2.84, 7.94], "O74": [10.7, 4.01, 6.6], "O77": [6.39, 5.29, 8.98], "O93": [6.4, 1.96, 0.11], "O94": [0.88, 1.07, 7.02], "O95": [8.04, 4.54, 0.22], "O101": [8.46, 7.24, 7.59], "O105": [7.26, 7.91, 9.91], "O108": [9.51, 1.14, 8.64], "Ru109": [8.33, 5.84, -1.39]}}, {"charge": "+1", "unpaired_electrons": 1, "carriers": "on or beside the defect", "lowest_of_the_charges_tried_at_fermi_levels": "above 3.37 eV and below 3.74 eV", "formation_energy_in_r2scan_ev": 1.12, "correction_included_in_hse06_ev": 0.39, "bonds_of_the_added_Ru": "O at 1.97, O at 2.08, O at 2.09, O at 2.17, O at 2.46 Å", "atoms_with_most_spin": [{"atom": "Ru109", "spin": 0.85}], "unpaired_electrons_tried_in_either_method": [1, 3, 5], "starts": {"HSE06": 1, "r²SCAN": 17}, "largest_force_ev_per_angstrom": 0.011, "relaxed_positions_of_atoms_that_moved_over_0.15_angstrom": {"Hf11": [5.66, 4.26, 7.3], "Hf12": [5.79, 4.14, 10.71], "Hf32": [9.3, 2.76, 7.63], "O47": [10.03, 4.16, 8.81], "O53": [10.13, 6.58, 9.63], "O77": [6.34, 5.31, 8.95], "O95": [8.08, 4.29, 0.03], "Ru109": [8.31, 5.76, -1.44]}}, {"charge": "0", "unpaired_electrons": 0, "carriers": "on or beside the defect", "lowest_of_the_charges_tried_at_fermi_levels": "above 3.74 eV", "formation_energy_in_r2scan_ev": 4.0, "bonds_of_the_added_Ru": "O at 1.97, O at 2.06, O at 2.08, O at 2.18, Hf at 2.55 Å", "other_minima": [{"uncorrected_energy_over_this_in_hse06_ev": 0.79, "unpaired_electrons": 2, "carriers": "some trapped elsewhere in the film"}], "unpaired_electrons_tried_in_either_method": [0, 2, 4], "starts": {"HSE06": 2, "r²SCAN": 17}, "largest_force_ev_per_angstrom": 0.02, "relaxed_positions_of_atoms_that_moved_over_0.15_angstrom": {"Hf8": [10.2, 5.81, 7.56], "Hf11": [5.69, 4.27, 7.3], "Hf21": [10.09, 4.22, -0.06], "Hf32": [9.28, 2.81, 7.66], "O47": [10.46, 3.97, 8.75], "O53": [10.17, 6.51, 9.63], "O68": [7.24, 2.83, 7.97], "O77": [6.37, 5.34, 8.95], "O94": [0.85, 1.07, 7.01], "O95": [8.09, 4.15, -0.04], "O101": [8.47, 7.23, 7.6], "O105": [7.15, 8.23, 9.9], "Ru109": [8.37, 5.68, -1.43]}}]}